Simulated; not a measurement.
{"formula": "Hf2GeAs", "space_group": "P4/mmm", "property": "orbital make-up of the electronic states", "method": {"name": "r²SCAN, with Löwdin's projections of the states", "program": "our DFT code", "known_error": "In our tests on 61 crystals, our DFT code and VASP agreed within 0.05 eV on a centre and 1 point on a share nine times in ten, but another choice of orbitals often changes a share by 10 to 60% of itself, and typically moves a centre by 0.1 eV, or by 0.3 for an early metal's d and 0.7 for a metal's p."}, "notes": ["Our DFT code projects the states on free atoms' orbitals, made orthogonal by Löwdin's method, and our own script averages over energy, so counts and shares are approximate.", "A shell's centre is the mean energy of the middle 80% of its filled states, over all its element's atoms, and its marks are the means around their 10% and 90% points. Its count includes its share of the bonds, so a formally empty shell has one too.", "Energies are from the Fermi level, and states are counted down to −17 eV. A shell may have gaps between its marks, so its centre is a mean and needn't be a level. Weight in a distant band can pull a mark far out, and the centre too.", "Densities of states are of both spins, and are converged to about 5%, except beside narrow peaks and in dips. Those at the Fermi level are averaged over about 0.1 eV, so beside a steep edge they take in its tail.", "The rest of the states lies in shells that aren't named, such as most elements' outer s, or in no orbital, as between the atoms. Most metals' empty p shells aren't projected on, so their neighbours' counts and shares take in part of that weight.", "These states are calculated without spin–orbit coupling, which would split Hf 5d."], "structure": {"cell": {"a": 3.825, "c": 5.403}, "sites": [["Hf", "1a", 0, 0, 0], ["Hf", "1d", 0.5, 0.5, 0.5], ["Ge", "1b", 0, 0, 0.5], ["As", "1c", 0.5, 0.5, 0]], "relaxed_in": "r²SCAN", "starting_structure": "a calculated one from the Alexandria database"}, "values": {"filled_shells": {"Hf 5d": {"electrons_per_atom": 3.0, "centre_eV": -3.47, "lower_mark_eV": null, "upper_mark_eV": -0.9}, "Ge 4s": {"electrons_per_atom": 1.3, "centre_eV": -9.45, "lower_mark_eV": -10.2, "upper_mark_eV": -7.0}, "Ge 4p": {"electrons_per_atom": 3.1, "centre_eV": -3.14, "lower_mark_eV": -5.5, "upper_mark_eV": -1.4}, "As 4s": {"electrons_per_atom": 1.5, "centre_eV": -12.31, "lower_mark_eV": -13.2, "upper_mark_eV": -10.1}, "As 4p": {"electrons_per_atom": 3.8, "centre_eV": -4.29, "lower_mark_eV": -5.9, "upper_mark_eV": -2.4}}, "states_at_the_fermi_level_per_eV_per_atom": 0.35, "mean_states_per_eV_per_atom_in_ranges_from_the_fermi_level": {"−1.5 to 0 eV": 0.23, "−0.3 to 0 eV": 0.32, "0 to 0.3 eV": 0.38, "0 to 1.5 eV": 0.53}, "shares_at_the_fermi_level_percent": {"Hf 5d": 76, "Ge 4p": 11, "As 4p": 7, "As 4s": 1, "Ge 4s": 1, "the rest": 5}, "states_at_the_fermi_level_per_eV_per_atom_of_its_element": {"Hf 5d": 0.53, "Ge 4s": 0.007, "Ge 4p": 0.16, "As 4s": 0.009, "As 4p": 0.099}}, "ground_state": {"method": "r²SCAN", "program": "our DFT code", "energy_above_hull_meV_per_atom": 23, "magnetic_order": "none"}, "notes_on_the_results": {"notes": ["Part of Hf 5d lies far down, among the s bands, which pull its lower mark down to −8.6 eV, so that isn't given as a value.", "Within 1.5 eV of the Fermi level the density of states, per eV and atom and averaged over about 0.1 eV, is highest (0.75) at the upper end of that range. Within 1.5 eV of the Fermi level it is lowest (0.15) at −1.05 eV."]}, "run_times": {"this_property": ["Our DFT code, r²SCAN single point with density of states (4 atoms, 567 k-points, 3,468-point k-mesh for the density of states): 24 s on 4 vCPUs (Intel Xeon)."]}}